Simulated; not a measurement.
{"formula": "TbPO4", "space_group": "I4_1/amd", "property": "the electronic and static permittivities, Born charges and optical vibrations at Γ", "method": {"name": "the dielectric response, starting from the crystal as relaxed in r²SCAN+rVV10", "program": "our DFT code", "run_in": "r²SCAN+rVV10", "as_run": ["Our DFT code calculated the response to a field by perturbation theory in r²SCAN, and the vibrations at Γ from displacements in r²SCAN+rVV10, for the relaxed crystal."], "by_quantity": ["birefringence: r²SCAN, of the electrons alone, at long wavelengths; in size", "electronic permittivity: r²SCAN", "refractive index: r²SCAN, of the electrons alone, at long wavelengths"], "in_general": "Perturbation theory gives the electronic permittivity and, except in most magnets, the Born charges. Where it can't take the ground state's functional, another stands in. Harmonic vibrations give the ions' part. Against measurements, r²SCAN's electronic permittivity was typically 5% off (HSE06's 2%), at worst 31% high or 66% low, and the top frequency 3%. Across 120 crystals, r²SCAN's static permittivity was typically 4% off below 20, and 21% above. Our DFT code gives the electrons' response and force constants. A repeat uses VASP. Our own scripts take slopes where runs give only forces or Berry phases, impose symmetry and sum rules, find the modes, and apply Gonze and Lee's formulas.", "caveats": ["Our PAW files hold the 4f electrons of Tb in the core, as those of a trivalent ion, so its 4f moments and levels are left out unless a method treats that shell by name."]}, "notes": ["Our DFT code calculated the response to a field by perturbation theory in r²SCAN, and the vibrations at Γ from displacements in r²SCAN+rVV10, for the relaxed crystal."], "structure": {"origin_choice": 2, "cell": {"a": 6.896, "c": 6.036}, "sites": [["Tb", "4a", 0, 0.75, 0.125], ["P", "4b", 0, 0.25, 0.375], ["O", "16h", 0, 0.075, 0.2163]], "relaxed_in": "r²SCAN+rVV10", "starting_structure": "a measured one from the Crystallography Open Database"}, "values": {"electronic_permittivity": "3.14 (in r²SCAN)", "static_permittivity": 8.3, "refractive_index": "1.773 (in r²SCAN)", "birefringence": "0.098 (in r²SCAN)", "lowest_optical_vibration_at_Γ_in_cm⁻¹": 107, "highest_vibration_at_Γ_without_the_longitudinal_shift_in_cm⁻¹": 1061, "highest_vibration_at_Γ_with_the_longitudinal_shift_in_cm⁻¹": 1188}, "notes_on_the_results": {"notes": ["Electronic permittivity ε∞, with the ions held: 3.03 in the plane of a and b and 3.38 along c, with a mean of 3.14. Well below the gap and above the vibrations, the mean gives a refractive index of 1.773, and the birefringence is 0.098, with the higher index for a field along c.", "Born charges in e, as means over directions: Tb +3.96, P +3.76 (principal values +3.42, +3.42 and +4.44), O −1.93 (principal values −2.94, −1.81 and −1.04).", "Static permittivity, with the ions free and the cell held: 7.94 in the plane of a and b and 9.00 along c, with a mean of 8.29. Of the 5.15 that the ions add to the mean, 2.39 comes from the vibration at 204 cm⁻¹ (kinetic energy 50% O, 34% Tb and 15% P), 1.49 from that at 276 cm⁻¹ (54% O, 36% Tb and 10% P) and 0.52 from that at 993 cm⁻¹ (59% O and 41% P). The polar vibrations' mean frequency, weighted by what each adds and taken over inverse squares, is 253 cm⁻¹.", "Optical vibrations at Γ, without the longitudinal shift, run from 107 to 1061 cm⁻¹, and number 33. The lowest one's kinetic energy is 100% O, and the highest one's 60% O and 40% P. With the field that a long polar wave brings, the highest frequency in any direction is 1188 cm⁻¹, and that vibration's kinetic energy is 53% O and 47% P."]}, "run_times": {"this_calculation": ["Our DFT code, r²SCAN+rVV10 finite-difference Γ-point phonons with their ground state (12 atoms, 4×4×4 k-mesh): 70 s on 16 vCPUs (AMD EPYC).", "Our DFT code, r²SCAN DFPT permittivity and Born charges with their ground state (12 atoms, 4×4×4 k-mesh): 1.9 min on 4 vCPUs (AMD EPYC).", "Together these used 26 vCPU-minutes."]}}